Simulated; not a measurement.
{"material": "amorphous La₂Si₂O₇", "defect": "Zn in place of La", "method": "These results are calculated by density functional theory, in the hybrid HSE06 unless a key names another functional. The film is modelled by 6 periodic cells, with no surface, which were chosen from 8 for a low energy, a wide gap and few dangling bonds. First the learned potential PET-MAD-S 1.6 quenched them from the melt at about 70 K/ps, with springs to keep hot anions from pairing. r²SCAN then aged each by keeping whichever of over 100 local disturbances lowered it, and r²SCAN+rVV10 relaxed it to zero stress. Plain r²SCAN then relaxed its atoms once more. Each site is a random La atom of a cell. The film only relaxes about the defect, and isn't melted or annealed with it, so an impurity that was there during growth may be bonded otherwise. Our plane-wave PAW DFT code relaxed each charge at fixed volume and spin, first in r²SCAN (500 eV) from distorted starts and from the neighbouring charges' structures, and then in HSE06 (450 eV) from the best of those, at Γ. Spin–orbit coupling and zero-point motion are left out. Charged cells have Kumagai and Oba's correction, and vertical levels that of Gake et al., both in our own code, with the film's dielectric constants from perturbation theory in r²SCAN, at Γ in one to three of its cells.", "known_error": "In our tests, mostly on vacancies, H and main-group guests in oxides and nitrides, a site's thermodynamic level in HSE06 moved by 0.05 eV in VASP at the same structures (root mean square), by 0.2 in a cell four times as large, and by 0.2 with 60% more starts, which moved a mean of six sites by 0.1. Most hardly moved, and a few by 1 eV or more. Those starts moved HSE06's vertical levels by 0.4 eV, and formation energies in both HSE06 and r²SCAN by 0.2, apart from two sites in Si₃N₄. Where we compared them, HSE06's gaps of such cells lay from about 1.5 eV under measured ones (SiO₂ and AlN) to about 1 over (Nb₂O₅), so whether a level near an edge is in a real film's gap isn't settled.", "check_against_measurements": "In HSE06, eleven vertical levels in amorphous oxides were 0.9 eV from measured absorption, photoemission and detrapping energies (root mean square), which misses our bar of 0.6, though an absorption also has the attraction that these leave out. The error in a change was 1.2 eV, against 2.1 for predicting none. HSE06's thermodynamic levels in two silicate glasses failed against redox potentials in melts: under 80% of pairs were in order, and changes were worse than predicting none. A melt compensates each charge and these cells don't, and the errors follow the defect's charge, by about 1 eV for each unit.", "definitions": "A level is the Fermi level at which two relaxed charges are equal in energy, whatever barrier lies between them. A vertical level keeps the atoms of its first charge, and has no attraction between electron and hole. Each method's edges are its own highest filled and lowest empty levels of the same cell with nothing added. They can be tail states, and they and the film's own traps can lie on the miscoordinated atoms that a fast quench leaves. U is the level at which a charge gains an electron less that at which it loses one. It is given only at sites where every carrier is on or beside the defect, and the spin on the Zn changes in both steps with no bond between anions made or broken, so its mean needn't be the difference of the mean levels. A carrier counts as spread if under about half of it lies in a sphere of 15 atoms' volume. So small a cell can't hold a shallow, hydrogen-like state. A state with no unpaired electron is spin-restricted. Each method has its own state of each charge, which is the lowest that it found, except that one with a spread carrier has to be 0.7 eV lower to count, and one with a carrier trapped elsewhere 0.5 eV. Charges that weren't tried can be lower, as the film itself can trap further carriers. A bond is any contact within 0.45 Å of the covalent radii's sum that no third atom bridges at over 80°. Formation energies have the Fermi level at the method's own valence edge, and exchange atoms with hcp Zn and double hcp La. They leave out what the glass itself gained, where undoing the defect shows a gain. If the Zn held all the change, its formal valence would be the charge plus 3. An atom's spin or share is that in its Voronoi cell.", "charges_tried": ["0", "−1"], "site": "4 of 6", "place_angstrom": [7.86, 1.91, 0.59], "bonds_of_the_La_that_was_there_in_r2scan": "O at 2.22, O at 2.40, O at 2.53, O at 2.57, O at 2.64, O at 2.65, O at 2.66 Å", "the_host_cells_atoms_by_number_of_bonds_in_r2scan": {"La": {"7": 9, "8": 11}, "O": {"2": 6, "3": 37, "4": 27}, "Si": {"4": 20}}, "structure_before_relaxing_made_from_the_r2scan_host": {"lattice_angstrom": [[11.594, 0.433, 0.045], [0.423, 11.785, 0.27], [0.039, 0.266, 11.547]], "positions_angstrom": {"La1": [11.69, 1.93, 10.13], "La2": [5.4, 6.69, 3.81], "La3": [5.54, 3.78, 9.03], "La4": [1.68, 7.11, 2.46], "La5": [2.42, 5.55, 10.55], "La6": [10.77, 10.12, 4.49], "La7": [8.14, 5.8, 6.64], "La8": [6.94, 9.87, 1.71], "La9": [2.31, 8.51, 5.87], "La10": [8.22, 9.17, 9.61], "La11": [11.23, 7.42, 8.13], "La12": [4.3, 11.31, -0.35], "La13": [8.88, 5.69, 10.52], "La14": [5.72, 9.76, 6.34], "La15": [11.24, 1.86, 6.17], "La16": [9.52, 6.13, 2.95], "La17": [7.69, 0.69, 6.08], "La18": [2.5, 3.75, 3.77], "La19": [3.79, 1.37, 6.9], "O20": [11.83, 5.57, 4.06], "O21": [1.17, 5.06, 8.59], "O22": [5.04, 6.18, 0.65], "O23": [7.42, 1.89, 9.53], "O24": [5.51, 12.78, 9.32], "O25": [6.96, 2.61, 4.5], "O26": [6.04, 2.8, 6.89], "O27": [5.96, 5.86, 8.06], "O28": [0.39, 9.15, 11.38], "O29": [3.55, 8.46, 3.29], "O30": [6.94, 7.68, 5.48], "O31": [5.33, 1.5, 0.43], "O32": [8.02, 8.3, 3.1], "O33": [1.81, 0.94, 11.66], "O34": [9.4, 1.95, 4.73], "O35": [0.67, 3.67, 10.91], "O36": [2.05, 1.39, 5.09], "O37": [5.17, 3.83, 1.8], "O38": [0.91, 8.43, 4.11], "O39": [6.08, 4.99, 5.26], "O40": [8.93, 7.01, 8.53], "O41": [1.37, 4.0, 6.07], "O42": [10.89, 7.77, 1.8], "O43": [10.59, 5.49, 6.58], "O44": [0.71, 11.15, 8.43], "O45": [10.34, 11.55, 6.72], "O46": [8.82, 4.54, 4.57], "O47": [3.11, 2.29, 1.72], "O48": [8.54, 3.02, 2.39], "O49": [0.53, 2.5, 1.81], "O50": [6.31, 8.57, 8.31], "O51": [4.29, 7.69, 7.0], "O52": [1.46, 4.9, 1.29], "O53": [5.73, 9.53, 3.85], "O54": [9.49, 2.04, 7.83], "O55": [4.49, 10.74, 1.95], "O56": [4.0, 3.8, 10.99], "O57": [3.32, 5.77, 3.69], "O58": [3.26, 3.56, 8.01], "O59": [9.45, 9.68, 0.51], "O60": [6.91, 4.52, 11.41], "O61": [11.02, 10.83, 2.35], "O62": [8.01, 4.22, 8.55], "O63": [0.96, 11.17, 5.2], "O64": [8.16, 10.04, 5.28], "O65": [7.0, 11.34, 10.95], "O66": [2.44, 0.51, 9.03], "O67": [9.53, 3.19, 10.31], "O68": [7.12, 7.39, 10.9], "O69": [3.52, 10.73, 4.56], "O70": [10.12, 7.74, 10.82], "O71": [5.87, 11.94, 6.24], "O72": [5.31, 8.88, 0.04], "O73": [7.66, 11.35, 8.43], "O74": [1.63, 0.33, 2.7], "O75": [1.45, 7.59, 9.46], "O76": [4.32, 2.97, 4.97], "O77": [2.56, 7.76, 11.76], "O78": [3.18, 10.48, 7.41], "O79": [0.26, 9.03, 6.87], "O80": [9.88, 0.77, 11.46], "O81": [1.09, 6.57, 6.18], "O82": [2.54, 9.91, 10.04], "O83": [10.27, 9.83, 8.85], "O84": [8.49, 11.58, 1.96], "O85": [7.05, 5.7, 2.22], "O86": [4.61, 7.21, 9.77], "O87": [10.37, 4.9, 1.03], "O88": [0.79, 2.45, 7.99], "O89": [9.53, 7.72, 5.08], "Si90": [0.27, 3.86, 0.87], "Si91": [10.62, 8.49, 0.39], "Si92": [7.01, 12.23, 9.6], "Si93": [9.93, 11.14, 1.26], "Si94": [1.67, 3.8, 7.73], "Si95": [8.14, 8.49, 4.73], "Si96": [11.13, 10.62, 7.77], "Si97": [1.75, 8.6, 10.66], "Si98": [2.35, 10.9, 8.71], "Si99": [4.25, 9.9, 3.3], "Si100": [8.48, 3.08, 3.99], "Si101": [5.8, 3.42, 5.39], "Si102": [5.27, 7.3, 8.23], "Si103": [6.13, 5.0, 1.11], "Si104": [5.52, 7.63, 11.11], "Si105": [1.83, 0.02, 4.26], "Si106": [8.7, 2.83, 8.96], "Si107": [11.91, 5.7, 5.68], "Si108": [1.73, 1.4, 1.53], "Si109": [4.41, 2.76, 0.8], "Zn110": [7.86, 1.91, 0.59]}}, "gap_in_hse06_ev": 5.71, "gap_in_r2scan_ev": 4.49, "levels": [{"charges": "0/−1", "above_valence_edge_in_hse06_ev": 1.34, "below_conduction_edge_in_hse06_ev": 4.37, "above_valence_edge_in_r2scan_ev": 0.65, "notes_on_hse06": ["Here a carrier lies mainly on the film's atoms beyond the defect's first neighbours at charge 0, in a trap that the film has anyway or that the defect made."]}], "states_in_hse06": [{"charge": "0", "unpaired_electrons": 1, "carriers": "some trapped elsewhere in the film", "lowest_of_the_charges_tried_at_fermi_levels": "below 1.34 eV", "formation_energy_in_r2scan_ev": 7.56, "bonds_of_the_added_Zn": "O at 1.84, O at 1.89, O at 1.92 Å", "atoms_with_most_spin": [{"atom": "O38", "spin": 0.65, "from_the_added_atom_angstrom": 7.1, "bonds": "La at 2.35, La at 2.37, La at 2.42 Å"}, {"atom": "O29", "spin": 0.33, "from_the_added_atom_angstrom": 6.4, "bonds": "Si at 1.61, La at 2.36 Å"}], "other_minima": [{"uncorrected_energy_over_this_in_hse06_ev": 0.67, "unpaired_electrons": 1}, {"uncorrected_energy_over_this_in_hse06_ev": 0.99, "unpaired_electrons": 1, "carriers": "on or beside the defect"}], "unpaired_electrons_tried_in_either_method": [1], "starts": {"HSE06": 3, "r²SCAN": 11}, "largest_force_ev_per_angstrom": 0.026, "relaxed_positions_of_atoms_that_moved_over_0.15_angstrom": {"La2": [5.56, 6.68, 3.85], "La3": [5.56, 3.67, 9.16], "La4": [1.65, 7.22, 2.31], "La5": [2.28, 5.43, 10.42], "La6": [10.72, 10.46, 4.46], "La7": [8.01, 5.72, 6.9], "La8": [6.97, 9.76, 1.44], "La9": [2.44, 8.5, 5.99], "La13": [9.12, 5.37, 10.62], "La14": [5.72, 9.71, 6.54], "La15": [10.92, 2.21, 5.82], "La16": [9.59, 6.03, 3.14], "La18": [2.56, 3.98, 3.78], "O20": [11.93, 5.77, 3.97], "O21": [0.83, 4.99, 8.53], "O22": [5.2, 6.43, 1.01], "O23": [7.52, 1.71, 9.43], "O27": [5.83, 5.76, 8.14], "O28": [0.47, 8.94, 11.48], "O29": [2.83, 9.24, 2.63], "O30": [7.16, 7.66, 5.65], "O31": [5.37, 1.64, 0.48], "O32": [7.41, 8.36, 3.22], "O33": [2.01, 1.18, 11.64], "O34": [9.16, 1.28, 4.32], "O36": [2.07, 1.65, 4.97], "O37": [5.27, 3.99, 1.8], "O38": [1.15, 8.74, 4.03], "O39": [6.34, 4.98, 5.26], "O40": [8.95, 6.85, 8.64], "O41": [1.17, 4.09, 6.02], "O43": [10.39, 5.8, 6.23], "O45": [10.33, 11.69, 6.81], "O46": [9.39, 3.85, 4.31], "O47": [3.2, 2.48, 1.81], "O48": [8.19, 2.71, 2.16], "O50": [6.39, 8.41, 8.4], "O51": [4.22, 7.7, 7.3], "O53": [4.69, 8.86, 4.47], "O54": [9.08, 2.35, 7.32], "O55": [5.05, 10.7, 2.46], "O57": [3.32, 6.08, 3.69], "O58": [3.01, 3.59, 8.05], "O59": [9.49, 9.61, 0.36], "O60": [6.92, 4.9, 11.33], "O61": [10.76, 10.87, 2.3], "O62": [7.85, 4.18, 8.75], "O63": [0.76, 11.62, 5.04], "O64": [7.95, 10.15, 5.24], "O65": [6.76, 11.2, 10.83], "O67": [9.79, 3.11, 9.86], "O68": [7.03, 8.05, 11.32], "O69": [3.35, 10.89, 4.68], "O71": [5.72, 11.92, 6.31], "O72": [4.85, 9.04, 0.21], "O73": [7.51, 11.2, 8.38], "O74": [1.79, 0.39, 2.61], "O76": [4.37, 3.18, 4.93], "O77": [2.58, 7.53, 11.62], "O79": [0.3, 9.16, 6.73], "O80": [10.27, 0.52, 11.13], "O83": [10.28, 9.75, 8.71], "O84": [8.41, 11.64, 1.39], "O85": [7.3, 5.64, 2.32], "O86": [4.73, 7.18, 10.0], "O87": [10.38, 4.86, 1.21], "O88": [0.62, 2.37, 7.79], "O89": [9.62, 8.17, 4.61], "Si93": [9.93, 11.18, 0.97], "Si94": [1.44, 3.77, 7.67], "Si99": [4.02, 9.97, 3.45], "Si100": [8.47, 2.64, 3.72], "Si102": [5.27, 7.24, 8.43], "Si103": [6.28, 5.15, 1.17], "Si104": [5.41, 7.84, 11.36], "Si105": [1.78, 0.26, 4.22], "Si106": [8.64, 2.76, 8.8], "Si107": [11.87, 5.86, 5.59], "Si108": [1.86, 1.56, 1.54], "Si109": [4.48, 2.93, 0.85], "Zn110": [7.16, 1.55, 1.17]}}, {"charge": "−1", "unpaired_electrons": 0, "lowest_of_the_charges_tried_at_fermi_levels": "above 1.34 eV", "formation_energy_in_r2scan_ev": 8.21, "correction_included_in_hse06_ev": 0.34, "bonds_of_the_added_Zn": "O at 1.85, O at 1.90, O at 1.93 Å", "unpaired_electrons_tried_in_either_method": [0], "starts": {"HSE06": 1, "r²SCAN": 8}, "largest_force_ev_per_angstrom": 0.024, "relaxed_positions_of_atoms_that_moved_over_0.15_angstrom": {"La2": [5.59, 6.6, 3.73], "La3": [5.63, 3.76, 9.15], "La4": [1.77, 7.45, 2.2], "La5": [2.37, 5.46, 10.42], "La7": [8.05, 5.7, 6.7], "La8": [7.07, 9.75, 1.4], "La9": [2.36, 8.34, 5.88], "La13": [9.01, 5.54, 10.54], "La14": [5.54, 9.72, 6.24], "La18": [2.48, 4.08, 3.77], "O21": [0.92, 5.0, 8.57], "O22": [5.16, 6.43, 0.82], "O23": [7.5, 1.88, 9.66], "O24": [5.53, 12.93, 9.43], "O28": [0.5, 8.98, 11.39], "O29": [2.97, 9.48, 2.12], "O31": [5.42, 1.67, 0.61], "O32": [7.7, 8.29, 3.13], "O33": [2.02, 1.19, 11.73], "O36": [2.05, 1.37, 5.25], "O37": [5.29, 4.08, 1.8], "O38": [1.1, 8.5, 4.07], "O43": [10.45, 5.54, 6.49], "O46": [8.73, 4.49, 4.41], "O47": [3.22, 2.57, 1.84], "O48": [8.21, 2.83, 2.32], "O49": [0.65, 2.67, 1.91], "O52": [1.48, 5.08, 1.31], "O53": [4.77, 8.79, 4.04], "O54": [9.27, 2.03, 7.64], "O55": [5.2, 10.84, 2.31], "O57": [3.3, 6.13, 3.65], "O58": [3.11, 3.63, 8.12], "O59": [9.52, 9.71, 0.34], "O60": [6.85, 4.85, 11.19], "O61": [10.78, 10.92, 2.33], "O63": [0.86, 11.32, 5.04], "O64": [7.9, 10.1, 5.2], "O65": [6.81, 11.24, 10.88], "O67": [9.81, 3.25, 10.02], "O68": [7.1, 7.94, 11.14], "O71": [5.79, 11.9, 6.35], "O72": [5.0, 9.05, 0.09], "O74": [1.8, 0.55, 2.74], "O75": [1.45, 7.56, 9.29], "O76": [4.21, 3.1, 4.99], "O77": [2.65, 7.59, 11.5], "O80": [10.28, 0.61, 11.19], "O84": [8.43, 11.7, 1.47], "O85": [7.32, 5.75, 2.06], "O86": [4.75, 7.26, 9.83], "O89": [9.56, 7.97, 4.89], "Si90": [0.33, 3.99, 0.94], "Si93": [9.95, 11.25, 1.02], "Si97": [1.79, 8.51, 10.52], "Si99": [4.08, 9.99, 3.13], "Si100": [8.33, 3.0, 3.9], "Si103": [6.25, 5.19, 1.02], "Si104": [5.47, 7.84, 11.2], "Si108": [1.87, 1.63, 1.59], "Si109": [4.51, 2.96, 0.88], "Zn110": [7.21, 1.63, 1.33]}}]}